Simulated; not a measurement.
{"material": "Ni₃In with Co on 5 of 18 Ni sites and Pb on 1 of 6 In sites", "family": "alloyed compounds of solder joints and wire bonds", "design": {"compound": "Ni3In", "pad_additive": "Co", "pad_percent": 30, "solder_additive": "Pb", "solder_percent": 20}, "method": "r²SCAN with PAW at 550 eV and 0.25 eV of Methfessel–Paxton smearing, on a k-mesh that stands for a block about 54 Å wide (80 Å for cells of up to eight atoms). The cell and atoms are relaxed within their starting symmetry, from a measured structure or a listed one that a learned potential may have relaxed. Additives sit where the learned potential PET-MAD, by relaxing candidates, finds them lowest. The elements and rivals were relaxed beforehand in the same way. Where a crystal has no moments and its bands overlap by under 0.4 eV, its gap is given too, in r²SCAN and HSE06, without spin–orbit coupling.", "check_against_measurements": {"summary": "For plain compounds the change of volume passed its check against diffraction, where differences between two missed by 1.6 percentage points (root mean square, 106 crystals), or 2.1 for those of Fe and Co (19). So did an additive's effect on it in alloys without Fe or Co, missing by 0.8 in 10 series. The heat was compared with calorimetry on 52 crystals, and on 11 additions, whose effects it missed by 3.7 kJ for each mole of atoms, against a bar of 2.5, and the energy above rivals is unchecked.", "properties": {"change of volume": {"bar": "missed, with an error in an additive's effect of 1.01 percentage points in alloys with Fe or Co, the only ones that missed, against a bar of 1 and 1.7 for predicting no change", "least_change_taken_as_resolved": "2.2 percentage points"}, "heat of reaction": {"bar": "missed, with an error in a change of 11 kJ for each mole of atoms, against a bar of 8 and 27 for predicting no change", "least_change_taken_as_resolved": "11.1 kJ/mol of atoms"}}}, "no_result": "The electrons did not reach self-consistency.", "run_times": ["search of arrangements with the learned potential PET-MAD (24 atoms): 81 s on 16 vCPUs (Intel Xeon).", "a step, with no result: 3,392 s on 16 vCPUs (AMD EPYC)."]}